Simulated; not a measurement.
{"formula": "FeAs4", "space_group": "C2/c", "property": "Mössbauer parameters", "of": {"nucleus": "57Fe"}, "method": {"name": "r²SCAN", "program": "dft", "known_error": "In our tests its isomer shifts missed 37 measured ones by 0.07 mm/s on average, and its splittings were typically a quarter off, but far more in FeSi, FeP and FeSe and where d orbitals are nearly degenerate."}, "notes": ["The parameters are for atoms at rest. Velocities are for the γ ray of 14.41 keV. The splitting has the sign of eQVzz, for the excited level's tabulated quadrupole moment Q of +160 mb (Stone, IAEA, INDC(NDS)-0833, 2021). A site's number counts its element's sites in the structure's order.", "The isomer shift is against α-iron, at room temperature, from the density at the nucleus by a straight line that is fitted to the measured shifts of 37 sites.", "The remaining notes are on the crystal's structure and ground state.", "r²SCAN puts the magnetic metals Cr, Fe and Co too low in energy beside many of their compounds, so one that has been made can seem unstable, most of all where that element is among its competing phases."], "caution": "The crystal's structure or ground state is in some doubt; see the notes after the results.", "structure": {"cell": {"a": 5.477, "b": 11.108, "c": 11.899, "beta": 92.05}, "sites": [["Fe", "4c", 0.25, 0.25, 0], ["Fe", "4e", 0, 0.5808, 0.25], ["As", "8f", 0.0348, 0.4027, 0.553], ["As", "8f", 0.0575, 0.107, 0.5224], ["As", "8f", 0.2034, 0.2302, 0.2029], ["As", "8f", 0.2059, 0.0671, 0.7178]], "relaxed_in": "r²SCAN", "starting_structure": "a guess, made by putting other elements into another crystal's structure, and relaxing or resizing it with learned potentials"}, "values": {"sites": {"Fe1": {"isomer_shift_mm_per_s": 0.31, "quadrupole_splitting_mm_per_s": -0.53, "Vzz_1e21_V_per_m2": -3.07, "asymmetry": 0.48, "Vzz_axis": "towards a neighbouring As"}, "Fe2": {"isomer_shift_mm_per_s": 0.27, "quadrupole_splitting_mm_per_s": -0.35, "Vzz_1e21_V_per_m2": -2.06, "asymmetry": 0.34, "Vzz_axis": "at 76° to its shortest bond (to As)"}}, "mean_isomer_shift_mm_per_s": 0.29}, "ground_state": {"method": "r²SCAN", "program": "dft", "energy_above_hull_meV_per_atom": 17, "magnetic_order": "none"}, "notes_on_the_results": {"notes": ["By Löwdin's projections, Fe1's d orbitals hold 7.07 electrons, and dxy + dx²−y² − (dxz + dyz)/2 − dz² is −0.04, with z along the axis of Vzz; Fe2's d orbitals hold 7.08 electrons, and dxy + dx²−y² − (dxz + dyz)/2 − dz² is −0.03, with z along the axis of Vzz. These counts move charge from anions to cations, so they compare only between sites with like neighbours, and to about 0.03 electron. A positive imbalance makes Vzz more positive, but uneven p orbitals, which aren't counted, often outweigh it.", "The remaining notes are on the crystal's structure and ground state.", "In r²SCAN, a gap as narrow as this crystal's is often half the real one, or less."]}, "run_times": {"this_property": ["r²SCAN single point with electric field gradients (20 atoms, 147 k-points): 17 s on 16 vCPUs (AMD EPYC).", "r²SCAN single point (20 atoms, 147 k-points): 21 s on 16 vCPUs (AMD EPYC).", "Together these used 10 vCPU-minutes."]}}